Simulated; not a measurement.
{"formula": "Sr6Rh2Au", "space_group": "P-31m", "property": "optical response and colour of a metal", "method": {"name": "r²SCAN", "program": "dft", "known_error": "In our tests on 21 metals, its reflectance near 633 nm missed the measured one by 4 percentage points in the median, but by 19 to 28 in copper, TiN and AuAl₂, and in an earlier test by 38 in VN."}, "notes": ["The spectrum is that of independent particles, without local fields or spin–orbit coupling. The free electrons' damping isn't calculated, but taken as 0.1 eV. The transitions between bands are smeared by 0.1 eV, and their lifetimes, which would smooth peaks and dips, are left out.", "A reflectance is a flat surface's at normal incidence, and the colour is that of its mirror reflection in daylight. They and ε are means over polarisations. The film is free-standing and has that mean ε, and the sunlight is AM1.5G. The sphere is far smaller than the wavelength, and a value for a range is a mean over photon energy.", "The lowest plasmon is taken as the first energy at which ε₁ rises through zero with an ε₂ under 2, or under 5 if that zero is sharp. The strongest peak of energy loss can lie far higher. Over 8 eV ε₁ often grazes zero, so the plasmon can be many eV wide, and another zero could have counted. Its energy hasn't been tested against measurement."], "structure": {"cell": {"a": 7.41, "c": 7.168}, "sites": [["Sr", "6k", 0.3441, 0, 0.2317], ["Rh", "2c", "1/3", "2/3", 0], ["Au", "1b", 0, 0, 0.5]], "relaxed_in": "r²SCAN", "starting_structure": "a calculated one from the Alexandria database"}, "values": {"unscreened_plasma_energy_of_free_electrons_eV": 2.2, "polarisation_of_plasmon_and_onset": "none, as they are those of the mean ε", "lowest_plasmon_eV": 9.15, "interband_onset_eV": null, "reflectance_percent": {"450 nm": 46, "550 nm": 50, "633 nm": 52, "650 nm": 52}, "permittivity_at_633_nm": {"ε1": -3.8, "ε2": 10}, "interband_ε2": {"0.5 eV": 32, "0.75 eV": 28, "1 eV": 29, "1.25 eV": 20, "1.5 eV": 16, "2 eV": 9.9, "3 eV": 5.0, "5 eV": 2.3}, "plasmonic_quality_−ε1/ε2_at_633_nm": 0.37, "colour_CIELAB": {"L*": 76, "a*": 1, "b*": 4, "C*": 4}, "sunlight_absorbed_by_an_opaque_piece_percent": 46, "daylight_through_a_10_nm_film_percent": 44, "width_of_hyperbolic_range_eV": 0.0, "absorption_of_a_small_sphere_in_water_um2_per_um3": {"400 to 700 nm": 38, "700 to 1350 nm": 8.2}, "mean_interband_ε2_from_800_to_2500_nm": 24}, "ground_state": {"method": "r²SCAN", "program": "dft", "energy_above_hull_meV_per_atom": 42, "magnetic_order": "none"}, "notes_on_the_results": {"notes": ["The free electrons' plasma energy is 2.20 eV (2.2 across c and 2.1 along c). The mean ε₁ first rises through zero at 0.61 eV, but with an ε₂ of 28 that is too damped to count as a plasmon. The lowest zero that is sharp, or has little loss, is the plasmon at 9.15 eV. By axis, the lowest plasmons are: none under 8 eV (a zero at 0.60 eV is too damped) across c and 5.28 eV (a zero at 0.61 eV is too damped) along c.", "Up to 8 eV, the mean ε₂ of the transitions between bands has local peaks of 3.2 at 4.7 eV and 2.7 at 6.2 eV. It is already over 1 at 0.3 eV, the lowest energy that is looked at, so no onset is given. A clear window, in which it stays under 1 just above the plasmon, is looked for only where the plasmon lies under 5 eV.", "At 633 nm, depending on the polarisation, it reflects 51% across c and 53% along c, a contrast of 2 points.", "Between 0.5 and 5 eV, a small sphere of it in water absorbs with its most prominent peak at 4.00 eV, where its cross-section for each volume is 85 μm² per μm³ and ε is −1.5 + 3.1i for the polarisation that absorbs most. The sphere's plasmon needs ε₁ near −3.5 and a small ε₂.", "From 6.60 eV to 7.33 eV, ε₁ is negative for one polarisation and positive for another, and that is the widest of several such stretches. But to count as hyperbolic it has to be larger in size than ε₂ in both, and no such range is 0.05 eV wide. Within that stretch it comes nearest at 6.92 eV, where ε is 0.44 + 2.1i across c and −0.34 + 2.2i along c."]}, "run_times": {"this_property": ["r²SCAN single point with independent-particle optics (9 atoms, 6×6×6 k-mesh, 187 bands, k·p interpolation between the k-points): 1.8 min on 4 vCPUs (AMD EPYC)."]}}